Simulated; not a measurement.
{"formula": "LaY7O12", "space_group": "C2/c", "property": "spin–orbit splittings at the band edges", "method": {"name": "r²SCAN with spin–orbit coupling", "program": "dft", "known_error": "In our tests on 11 semiconductors with no atom heavier than tellurium, r²SCAN's split-off energies were typically 5% under the measured ones (in Carrier and Wei, arXiv:cond-mat/0403409), while its gaps are usually too narrow, and its spin splittings have had only one test against measurement (Sakano et al., arXiv:1205.3005)."}, "notes": ["The bands, and so the gap, were made self-consistent with spin–orbit coupling, with no atom moved.", "The crystal has an inversion, which with time reversal keeps every level twofold, so no band's spins are split.", "Coordinates of k are in the reciprocal axes of the conventional cell.", "The remaining notes are on the crystal's structure and ground state.", "The gap in r²SCAN is typically 20 to 30% too narrow, by our tests."], "structure": {"cell": {"a": 15.083, "b": 10.706, "c": 10.697, "beta": 134.75}, "sites": [["La", "4a", 0, 0, 0], ["Y", "4b", 0, 0.5, 0], ["Y", "4e", 0, 0.2235, 0.25], ["Y", "4e", 0, 0.7151, 0.25], ["Y", "8f", 0.2194, 0.2513, 0.721], ["Y", "8f", 0.2463, 0.4982, 0.5269], ["O", "8f", 0.0967, 0.3718, 0.4577], ["O", "8f", 0.1067, 0.1333, 0.7555], ["O", "8f", 0.1278, 0.3584, 0.0296], ["O", "8f", 0.1333, 0.1453, 0.2381], ["O", "8f", 0.1407, 0.404, 0.7699], ["O", "8f", 0.1463, 0.107, 0.5146]], "relaxed_in": "r²SCAN", "starting_structure": "an ordered model of a disordered alloy, made by putting other elements into a structure from the Materials Project or the Crystallography Open Database and relaxing it with the learned potential PET-OMat"}, "values": {"r²SCAN_gap_without_the_coupling_eV": 4.61, "r²SCAN_gap_with_the_coupling_eV": 4.59, "valence_top_at": "zone-boundary point k = (1, 0, 0)", "conduction_bottom_at": "Γ", "valence_spin_splitting_meV": 0, "valence_spin_splitting_coefficient_α_eV_Å": 0, "conduction_spin_splitting_meV": 0, "conduction_spin_splitting_coefficient_α_eV_Å": 0}, "ground_state": {"method": "r²SCAN", "program": "dft", "energy_above_hull_meV_per_atom": 13, "magnetic_order": "none"}, "notes_on_the_results": {"notes": ["Without the coupling, neither edge is a threefold level that lies clear of the other bands, so no split-off energy is given."]}, "run_times": {"this_property": ["r²SCAN+SOC single point with band energies (40 atoms, 24 k-points, with a search for the band edges over many further k-points): 53 s on 16 vCPUs (AMD EPYC)."]}}